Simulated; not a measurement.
{"formula": "MnFeO(BO3)", "space_group": "Pnma", "property": "surface energy and band edges", "of": {"face": "(1 1 0)", "termination": "half a plane of O, with B at 0.22 Å beneath it as cut"}, "method": {"name": "r²SCAN+U (U = 1.7 eV on Mn and 2.5 eV on Fe) on a slab, with HSE06 for the band edges that are marked so", "program": "dft", "known_error": "Magnets with a gap are untested, and on ten faces of other crystals ionisation energies were on average 0.8 eV too low in r²SCAN and 0.4 eV off in HSE06, and up to 1.7 and 1.1 too low. No slab in those tests had a U."}, "notes": ["The slab was started in the crystal's magnetic order, and no other was tried at the face.", "The band edges are the crystal's own, and leave out the face's states in the gap.", "The moments are sizes, for each element's outermost atoms, however deep those lie. Each is within a sphere whose radius is about 0.4 of its atom's shortest bond, so a change in that bond at the face changes the value by that alone.", "The cut leaves half of one plane on each side, and a face that ends in a whole plane can have very different values.", "The cut breaks 8.4 Fe–O (2.02 to 2.14 Å) and 8.4 Mn–O (2.08 to 2.26 Å) bonds per nm², for the two new faces together.", "With a U, the d or f electrons at a face may have several states, and no other was sought.", "The slab is bare and stoichiometric. A learned potential (PET-OMat) chose its cut and starting positions, from which r²SCAN+U relaxed it, with its middle held. A reconstruction may have been missed.", "The remaining notes are on the crystal's structure and ground state.", "In our tests on oxides, the gap in r²SCAN with a U missed measured ones by 0.5 eV on average, and was about as often too wide as too narrow.", "r²SCAN+U can choose the wrong magnetic order, or give one to a crystal that really has none."], "structure": {"cell": {"a": 9.55, "b": 3.158, "c": 9.454}, "sites": [["Mn", "4c", 0.0977, 0.25, 0.1823], ["Fe", "4c", 0.116, 0.25, 0.564], ["B", "4c", 0.1733, 0.25, 0.8678], ["O", "4c", 0.0047, 0.25, 0.3842], ["O", "4c", 0.0325, 0.25, 0.8729], ["O", "4c", 0.2432, 0.25, 0.7387], ["O", "4c", 0.2495, 0.25, 0.994]], "relaxed_in": "r²SCAN+U (U = 1.7 eV on Mn and 2.5 eV on Fe)", "starting_structure": "a calculated one from the Materials Project", "slab": {"atoms": 168, "thickness_A": 18.0, "surface_cell": {"a": 9.45, "b": 10.06, "gamma": 90.0}}}, "values": {"surface_energy_J_per_m2": 0.85, "ionisation_energy_eV": 4.75, "electron_affinity_eV": 3.97, "ionisation_energy_hse06_eV": 5.25, "electron_affinity_hse06_eV": 3.73, "gap_at_face_eV": 0.4, "empty_surface_states_below_conduction_bottom_eV": 0.37, "tensile_surface_stress_averaged_over_directions_N_per_m": 2.1, "outer_atoms_move_out_from_slab_middle_A": {"O": {"least": -0.31, "greatest": -0.08}}, "moment_within_spheres_of_topmost_atoms_μB": {"Fe": 3.36, "Mn": 3.98, "O": 0.05}, "their_moment_within_spheres_in_the_crystal_μB": {"Fe": 3.97, "Mn": 4.13, "O": 0.06}}, "ground_state": {"method": "r²SCAN+U", "program": "dft", "energy_above_hull_meV_per_atom": 10, "magnetic_order": "ferrimagnetic"}, "notes_on_the_results": {"notes": ["Another cut of this face gives 0.86 J/m²."]}, "run_times": {"this_property": ["The learned potential PET-OMat, first guess at the structure, which DFT may not use (28 atoms): 9 s on 4 vCPUs (Intel Xeon).", "The learned potential PET-OMat, screening and relaxations of candidate slabs, 6 runs: from 12 s (at most 96 atoms) to 28 min (at most 200 atoms, 9 faces) on 16 vCPUs (AMD EPYC), summing to 44 min.", "r²SCAN+U relaxation in a fixed cell, 10 runs (spin-polarised, cell with vacuum): from 3.7 min (112 atoms, 6 k-points, 5 steps) to 17 min (112 atoms, 9 k-points, 7 steps) on 16 vCPUs (Intel Xeon), summing to 95 min.", "r²SCAN+U single point, 18 runs (spin-polarised): from 23 s (28 atoms, 117 k-points) to 7.7 min (168 atoms, 9 k-points, cell with vacuum) on 16 vCPUs (Intel Xeon), summing to 63 min.", "r²SCAN+U single point with band energies, 6 runs (spin-polarised): from 13 s (28 atoms, 81 k-points, bands at 1 k-point) to 19 min (168 atoms, 9 k-points, bands at 12 k-points, cell with vacuum) on 16 vCPUs (Intel Xeon), summing to 67 min.", "r²SCAN+U single point with band energies (28 atoms, 32 k-points, bands at 1 k-point, spin-polarised): 32 s on 4 vCPUs (Intel Xeon).", "HSE06 single point with band energies (28 atoms, 32 k-points, bands at 1 k-point, spin-polarised): 71 s on 16 vCPUs (AMD EPYC).", "HSE06 single point, 5 runs (112 atoms, 4 k-points, spin-polarised, cell with vacuum): 9.7 to 24 min each on 16 vCPUs (Intel Xeon), summing to 91 min.", "Together these used 96 vCPU-hours.", "These runs were for 5 cuts of its faces together."]}}